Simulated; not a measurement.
{"title": "The resistivity that dilute Sn adds to Ru", "method": "Plane-wave PAW DFT in our DFT code, at 570 eV with a Fermi–Dirac smearing of 0.1 eV. In a small cell of 72 sites, r²SCAN relaxed each defect from one or more shaken starts with no symmetry, and the lowest end was searched for lower electronic and magnetic states in each functional but LAK, which is run without spin, and only where r²SCAN finds no moment. A moment that gains under 0.01 eV is dropped. That form, and up to two within 0.2 eV of it, were then relaxed with their symmetry held in a large cell of 216 sites at the crystal's own lattice, which chose between them. The resistivity is that of a lone defect in the infinite metal, to all orders in the large cell's self-consistent potential (on 4×4×4 k-points), and is averaged over its equivalent sites and orientations. One at.% is one defect for each 100 of the crystal's atoms. PBEsol, RPBE and LAK take the same structure, scaled to their own volume of the crystal. It's the cold, dilute limit, with no phonons, clusters or Kondo effect, and with no spin–orbit coupling unless that is named.", "our tests": "In our r²SCAN tests on about ten symmetric defects in six good metals, a denser mesh or a smearing of 0.04 eV changed the resistivity by at most 2%, and a cell of half the size by at most 4% (or 5% for one very weak scatterer). On 28 impurities' places, about twice as many fresh starts of the same kinds found nothing lower by more than about 0.01 eV, but other kinds of start often did. The functionals' spread is no bound on the error. Where H, B, C, N, O, F, P, S, Cl or Ar stands for a host atom, it was also searched from farther off that site. That found a lower form or pair at about one site in five, as their records say. Other guests had that search only in a few roomy hosts. About 600 of the searched sites also had a wider search in VASP, which led to a still lower form or pair at about 4% of them, so some of the rest probably have one too.", "lab check": "This method passed its lab check on elemental metals. The main method differed from the measured residual resistivities of 67 solutes and vacancies, in 12 elemental metals, by 30% on average, where our limit for passing is 35%. The 6 vacancies were off by a factor of 1.6 on average (5 too high), and the 12 solutes in cobalt by a factor of 1.6 on average (11 too low). The worst was a magnetic solute, too low by a factor of 4.9 in r²SCAN, but within a quarter in three other functionals. The main method differed from 6 less certain values, among them Ru's only two, by a factor of 2.3 on average. We found no measurement for Rh, Ir or a compound.", "host": {"formula": "Ru", "structure": "hcp", "space group": "P6_3/mmc (194)", "a, b and c in r²SCAN, Å": [2.705, 2.705, 4.264]}, "defects": [{"defect": "Sn on the Ru site", "the added resistivity in the dilute limit, in µΩ·cm per at.%, as a mean over directions": {"r²SCAN": 7.9, "PBEsol": 7.95, "RPBE": 7.99, "LAK": 8.0}, "the methods' range, as % of their mean": 1, "that resistivity along each axis, in r²SCAN": {"a": 8.49, "c": 6.71}, "that resistivity from the small cell, in r²SCAN": {"relaxed": 7.85, "with the host's atoms left on their sites": 7.43}, "the relaxed defect, in r²SCAN": {"nearest atoms' distances from it, Å (and those of their sites in the perfect crystal)": ["6 Ru at 2.72 (2.64)", "6 Ru at 2.77 (2.70)"], "largest move of a host atom, Å": 0.08, "swelling of the crystal at a fixed number of sites, Å³, from the stress": 6.3, "Bader charge, e": 0.63}, "search": {"starts": 1}}], "series": ["The resistivity of Sn in place of an atom in conductors for wiring", "The resistivity of foreign atoms on the Ru site of Ru"], "structures, in r²SCAN": {"crystal": {"primitive vectors, Å": [[2.7045, 0.0, 0.0], [-1.3523, 2.3422, 0.0], [0.0, 0.0, 4.2635]], "atoms, Å": ["Ru 0 1.5615 1.0659", "Ru 1.3523 0.7807 3.1976"], "supercell, in primitive vectors": [[3, -3, 0], [-3, -6, 0], [0, 0, -4]]}, "Sn on the Ru site": {"place in the crystal, Å": [0.0, 1.561, 1.066], "nearest atoms, from there": ["Sn 0 0 0", "Ru 0 1.596 -2.202", "Ru 0 1.596 2.202", "Ru 1.382 -0.798 -2.202", "Ru 1.382 -0.798 2.202", "Ru -1.382 -0.798 -2.202", "Ru -1.382 -0.798 2.202", "Ru 2.766 0.01 0", "Ru 1.391 2.39 0", "Ru -1.391 2.39 0", "Ru 1.374 -2.4 0", "Ru -1.374 -2.4 0", "Ru -2.766 0.01 0", "Ru 2.704 1.561 -2.139", "Ru 2.704 1.561 2.139", "Ru 0 -3.122 -2.139", "Ru 0 -3.122 2.139", "Ru -2.704 1.561 -2.139", "Ru -2.704 1.561 2.139", "Ru 0 0 4.265", "Ru 0 0 -4.265"]}}, "run_times": ["r²SCAN relaxation of the perfect crystal in our DFT code (2 atoms): 9 s on 8 vCPUs (AMD EPYC).", "r²SCAN relaxations from several starts, without symmetry, in our DFT code (72 atoms): 763 s on 16 vCPUs (AMD EPYC).", "r²SCAN search for lower electronic states in our DFT code (72 atoms): 1,185 s on 16 vCPUs (AMD EPYC).", "PBEsol stresses of the perfect crystal, for its volume, in our DFT code (2 atoms): 14 s on 8 vCPUs (AMD EPYC).", "PBEsol search for lower electronic states in our DFT code (72 atoms): 196 s on 16 vCPUs (AMD EPYC).", "RPBE stresses of the perfect crystal, for its volume, in our DFT code (2 atoms): 15 s on 8 vCPUs (AMD EPYC).", "RPBE search for lower electronic states in our DFT code (72 atoms): 263 s on 16 vCPUs (AMD EPYC).", "r²SCAN relaxation in our DFT code (216 atoms): 270 s on 16 vCPUs (AMD EPYC).", "r²SCAN residual resistivity in our DFT code, in which at least one calculation stopped for want of memory: 644 s on 16 vCPUs (AMD EPYC).", "r²SCAN residual resistivity in our DFT code (216 atoms): 31 s on one H200.", "PBEsol residual resistivity in our DFT code, in which at least one calculation stopped for want of memory: 324 s on 16 vCPUs (AMD EPYC).", "PBEsol residual resistivity in our DFT code (216 atoms): 25 s on one H200.", "RPBE residual resistivity in our DFT code (216 atoms): 635 s on 16 vCPUs (AMD EPYC).", "LAK stresses of the perfect crystal, for its volume, in our DFT code (2 atoms): 19 s on 8 vCPUs (AMD EPYC).", "LAK residual resistivity in our DFT code, in which at least one calculation stopped for want of memory: 219 s on 16 vCPUs (AMD EPYC).", "LAK residual resistivity in our DFT code (216 atoms): 32 s on one H200.", "r²SCAN residual resistivity in our DFT code, 2 runs (72 atoms): 71 to 97 s each on 16 vCPUs (AMD EPYC).", "r²SCAN single point on the perfect supercell in our DFT code, 2 runs (72 to 216 atoms): 18 to 61 s each on 16 vCPUs (AMD EPYC).", "PBEsol single point on the perfect supercell in our DFT code (216 atoms): 57 s on 16 vCPUs (AMD EPYC).", "RPBE single point on the perfect supercell in our DFT code (216 atoms): 56 s on 16 vCPUs (AMD EPYC).", "r²SCAN stresses of the perfect crystal, for its volume, in our DFT code (2 atoms): 17 s on 8 vCPUs (AMD EPYC)."]}